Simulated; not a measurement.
{"formula": "Sc2NiS", "space_group": "Cmcm", "property": "plasma frequency and Fermi velocity", "method": {"name": "r²SCAN", "program": "The DFT code and BoltzTraP2 26.3.1", "known_error": "In our tests on 28 metals, its plasma frequencies missed the measured ones by 13% in the median and were mostly too high, most of all in the magnets Fe and FeSn, at 1.7 and 2.6 times the measured."}, "notes": ["BoltzTraP2 interpolated the bands from 1758 irreducible k-points. The sums over the Fermi surface are at 300 K, without spin–orbit coupling. The plasma frequency is Drude's, unscreened. All electrons are taken to have one mean free path λ, which isn't calculated. Correlations that make electrons heavier are left out."], "structure": {"cell": {"a": 3.577, "b": 20.575, "c": 3.734}, "sites": [["Sc", "4c", 0, 0.0662, 0.25], ["Sc", "4c", 0, 0.3191, 0.25], ["Ni", "4c", 0, 0.4619, 0.25], ["S", "4c", 0, 0.192, 0.25]], "relaxed_in": "r²SCAN", "starting_structure": "a calculated one from the Alexandria database"}, "values": {"plasma_frequency_eV": 3.29, "rms_fermi_velocity_1e5_m_per_s": 3.05, "resistivity_times_mean_free_path_1e-16_ohm_m2": 15.4, "lowest_plasma_frequency_eV": 1.54, "highest_plasma_frequency_eV": 4.01, "resistivity_times_mean_free_path_along_best_axis_1e-16_ohm_m2": 11.2, "resistivity_times_mean_free_path_along_worst_axis_1e-16_ohm_m2": 54.7}, "ground_state": {"method": "r²SCAN", "program": "dft", "energy_above_hull_meV_per_atom": 24, "magnetic_order": "none"}, "notes_on_the_results": {"notes": ["The plasma frequency is 4.01 eV along c, 3.73 along a and 1.54 along b, with a root mean square of 3.29. On their own k-mesh, these sums have 0.77 states per eV and atom at the Fermi level.", "The resistivity times λ is 11.2 × 10⁻¹⁶ Ω m² along c, 11.5 along a and 54.7 along b, with a harmonic mean of 15.4."]}, "run_times": {"this_property": ["r²SCAN single point with band energies (8 atoms, 432 k-points, bands at 125 k-points): 32 s on 4 vCPUs (AMD EPYC).", "r²SCAN single point with band energies, 6 runs (8 atoms, 432 k-points): from 9 s (bands at 265 k-points) to 23 s (bands at 1,758 k-points) on 16 vCPUs (AMD EPYC), summing to 86 s.", "BoltzTraP2, band interpolation and Boltzmann transport, 4 runs (8 atoms, 6 bands): from 4 s (125 irreducible k-points) to 15 s (1,758 irreducible k-points) on 4 vCPUs (Intel Xeon), summing to 28 s.", "Together these used 27 vCPU-minutes."]}}